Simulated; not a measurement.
{"formula": "UAsSe4", "space_group": "P2/m", "property": "refractive index and optical absorption", "method": {"name": "r²SCAN+rVV10 by independent particles, moved to HSE06's gap, without excitons, local fields, phonons or spin–orbit coupling", "program": "dft", "known_error": "We have no test on magnets, and in our tests on 54 other crystals with direct gaps over 1.2 eV, it missed the refractive index measured below the gap by 3% on average."}, "notes": ["Spin–orbit coupling, which is left out, splits a partly filled f shell, and may change the gap and this spectrum markedly.", "The onsets share the error of HSE06's gap. We have no test on such magnets, and in our tests on four magnetic dioxides of actinides HSE06 missed the measured gap by 0.3 eV on average.", "The remaining notes are on the crystal's structure and ground state.", "A partly filled 5f shell has several states in r²SCAN, and a calculation can end in one that is up to 0.1 eV per atom above the lowest, with another gap and another ranking of the magnetic orders.", "The ground state's moments on uranium are the spins alone, without the orbital moments that spin–orbit coupling brings. The real moments on uranium, and their order, may be quite different, or they may vanish.", "r²SCAN puts the filled 5f levels of uranium too high and the empty ones too low, so the real gap may be much wider than r²SCAN's.", "r²SCAN+rVV10 can choose the wrong magnetic order, or give one to a crystal that really has none."], "caution": "Some of these results are doubtful; see the notes after them.", "values": {"refractive_index_at_long_wavelengths": 3.29, "electronic_permittivity": 10.8, "refractive_index_at_589_nm": 4.05, "refractive_index_at_589_nm_by_polarisation": {"along a": 3.28, "along b": 4.25, "along c": 4.51}, "birefringence_at_long_wavelengths": 0.704, "birefringence_at_589_nm": 1.222, "abbe_number": null, "onset_of_direct_absorption_at_1_per_μm_eV": 1.73, "onset_above_band_gap_eV": 0.25, "onset_of_direct_absorption_at_10_per_μm_eV": 2.31, "direct_absorption_at_589_nm_per_μm": 5.2, "efficiency_of_an_ideal_solar_cell_0.5_μm_thick_by_direct_absorption_percent": 23.1}, "structure": {"cell": {"a": 6.076, "b": 3.993, "c": 6.81, "beta": 89.64}, "sites": [["U", "1a", 0, 0, 0], ["As", "1f", 0, 0.5, 0.5], ["Se", "2m", 0.2425, 0, 0.6641], ["Se", "2n", 0.2516, 0.5, 0.1713]], "relaxed_in": "r²SCAN+rVV10", "starting_structure": "a calculated one from the Alexandria database"}, "ground_state": {"method": "r²SCAN+rVV10", "program": "dft", "energy_above_hull_meV_per_atom": 104, "magnetic_order": "antiferromagnetic"}, "notes_on_the_results": {"notes": ["Every transition is moved up by 0.67 eV, which makes the least direct gap 1.71 eV, as in HSE06. The band gap in HSE06 is 1.48 eV, and without phonons nothing is absorbed between the two.", "The transition across r²SCAN+rVV10's least direct gap is weak: its Kane energy 2|p|²/m is 0.01 eV, as a mean over polarisations. The first transition at that point whose mean Kane energy is 1 eV or more lies 2.23 eV higher.", "Some polarisation reaches 1 per μm at 1.72 eV, and at 1.86 eV all of them do, a spread of 0.15 eV. The first polarisation lies at 30° from a and the last at 33° from a, 63° apart.", "Up to 9 eV, the mean ε₂, smoothed by 0.1 eV, has a peak of 17 at 3.7 eV.", "Light of 589 nm lies above the direct gap, so the index there is the real part of a complex one, which we haven't tested and which can change fast with the wavelength. The mean index rises by 0.6887 from 656 to 486 nm, for an Abbe number of 4.4, which doesn't count, since the crystal absorbs at or near those wavelengths.", "Sunlight (AM1.5G) offers 29.7 mA/cm² above the band gap of 1.48 eV, of which a film 500 nm thick on a mirror, with no reflection at its front, absorbs 21.4 by direct transitions. With only the radiative loss of a perfect absorber with that gap, a film's efficiency would be 23.1%.", "In a magnet one shift for all transitions is crude, and those within an ion's own shell, which colour many such crystals, are missing. Local fields would lower the index and the absorption most for light polarised perpendicular to its layers. In our tests on four layered semiconductors, that index less the one within the layers was 0.2 to 0.6 too high, so a large birefringence may be half the real one, and a small one many times too small or of the wrong sign. With uranium, spin–orbit coupling could lower the edge by anything from almost nothing to about 1.2 eV, and no value from this spectrum is corrected for that. If p, d or f levels of uranium form a band edge, spin–orbit coupling mixes them, which can brighten a weak or forbidden transition, though not one that parity forbids, and can shrink the spread between polarisations. r²SCAN+rVV10 misplaces the f levels of uranium, so the transitions from or to them are unreliable."]}, "run_times": {"this_property": ["HSE06 single point with band energies, 2 runs (12 atoms, 3×3×3 k-mesh, bands at 9 k-points, spin-polarised): 4.8 to 15 min each on 16 vCPUs.", "PBEsol+U single point, 2 runs (12 atoms, 8 k-points, spin-polarised): 14 to 57 s each on 4 vCPUs (Intel Xeon).", "PBEsol+U search for the lowest filling of the orbitals (12 atoms, 8 k-points, spin-polarised, light settings): 14 min on 4 vCPUs (Intel Xeon).", "r²SCAN+rVV10 single point with independent-particle optics, 2 runs (12 atoms, 120 k-points, spin-polarised): 24 s (1 k-point for the optics, 43 empty bands) and 5.8 min (84 empty bands, k·p interpolation between the k-points) on 16 vCPUs (AMD EPYC).", "Together these used 7.9 vCPU-hours."]}}